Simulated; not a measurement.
{"formula": "La2Zn7Ge", "space_group": "P-4m2", "property": "orbital make-up of the electronic states", "method": {"name": "r²SCAN, with Löwdin's projections of the states", "program": "our DFT code", "known_error": "In our tests on 61 crystals, our DFT code and VASP agreed within 0.05 eV on a centre and 1 point on a share nine times in ten, but another choice of orbitals often changes a share by 10 to 60% of itself, and typically moves a centre by 0.1 eV, or by 0.3 for an early metal's d and 0.7 for a metal's p."}, "notes": ["Our DFT code projects the states on free atoms' orbitals, made orthogonal by Löwdin's method, and our own script averages over energy, so counts and shares are approximate.", "A shell's centre is the mean energy of the middle 80% of its filled states, over all its element's atoms, and its marks are the means around their 10% and 90% points. Its count includes its share of the bonds, so a formally empty shell has one too.", "In our tests against measurement (in arXiv:1505.05245 and arXiv:2007.11150), r²SCAN put the d states of Zn and Cd 1.6 to 3.2 eV too high.", "Energies are from the Fermi level, and states are counted down to −12 eV, or −17 for La 5d, Zn 3d, Ge 4s and Ge 4p. A shell may have gaps between its marks, so its centre is a mean and needn't be a level. Weight in a distant band can pull a mark far out, and the centre too.", "Densities of states are of both spins, and are converged to about 5%, except beside narrow peaks and in dips. Those at the Fermi level are averaged over about 0.1 eV, so beside a steep edge they take in its tail.", "The rest of the states lies in shells that aren't named, such as most elements' outer s, or in no orbital, as between the atoms. Most metals' empty p shells aren't projected on, so their neighbours' counts and shares take in part of that weight.", "The d shell of La is wide enough to take in part of the neighbours' states, so its weight in the filled states and at the Fermi level can be too high.", "The f shell of La is empty in the free atom, so its count is mixed in from other states, and its weight in the filled states and at the Fermi level depends much on the projection."], "values": {"filled_shells": {"La 5d": {"electrons_per_atom": 2.8, "centre_eV": -1.94, "lower_mark_eV": -6.3, "upper_mark_eV": -0.2}, "La 4f": {"electrons_per_atom": 0.2, "centre_eV": -1.45, "lower_mark_eV": -5.2, "upper_mark_eV": -0.2}, "Zn 3d": {"electrons_per_atom": 10.0, "centre_eV": -7.33, "lower_mark_eV": -7.8, "upper_mark_eV": -6.8}, "Ge 4s": {"electrons_per_atom": 1.6, "centre_eV": -8.62, "lower_mark_eV": -10.3, "upper_mark_eV": -3.6}, "Ge 4p": {"electrons_per_atom": 3.6, "centre_eV": -2.98, "lower_mark_eV": -6.7, "upper_mark_eV": -0.8}}, "states_at_the_fermi_level_per_eV_per_atom": 0.41, "mean_states_per_eV_per_atom_in_ranges_from_the_fermi_level": {"−1.5 to 0 eV": 0.5, "−0.3 to 0 eV": 0.57, "0 to 0.3 eV": 0.38, "0 to 1.5 eV": 0.32}, "shares_at_the_fermi_level_percent": {"La 5d": 48, "Ge 4p": 8, "La 4f": 4, "Zn 3d": 2, "Ge 4s": 1, "the rest": 38}, "states_at_the_fermi_level_per_eV_per_atom_of_its_element": {"La 5d": 0.98, "La 4f": 0.091, "Zn 3d": 0.01, "Ge 4s": 0.024, "Ge 4p": 0.31}}, "structure": {"cell": {"a": 4.313, "c": 10.398}, "sites": [["La", "2g", 0, 0.5, 0.2496], ["Zn", "1a", 0, 0, 0], ["Zn", "1b", 0.5, 0.5, 0], ["Zn", "1c", 0.5, 0.5, 0.5], ["Zn", "2g", 0, 0.5, 0.6346], ["Zn", "2g", 0, 0.5, 0.8722], ["Ge", "1d", 0, 0, 0.5]], "relaxed_in": "r²SCAN", "starting_structure": "a calculated one from the Alexandria database"}, "ground_state": {"method": "r²SCAN", "program": "our DFT code", "energy_above_hull_meV_per_atom": 51, "magnetic_order": "none"}, "notes_on_the_results": {"notes": ["Within 1.5 eV of the Fermi level the density of states, per eV and atom and averaged over about 0.1 eV, is highest (0.73) at −0.40 eV. It stays above half of that from −1.08 to +0.42 eV. Within 1.5 eV of the Fermi level it is lowest (0.17) at +1.15 eV."]}, "run_times": {"this_property": ["Our DFT code, r²SCAN single point with density of states (10 atoms, 256 k-points, 1,575-point k-mesh for the density of states): 29 s on 16 vCPUs (AMD EPYC)."]}}